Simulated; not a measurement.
{"formula": "ScMnRu", "space_group": "Imma", "property": "magnetocrystalline anisotropy and orbital moments", "method": {"name": "r²SCAN with spin–orbit coupling, in the projected form, by second variation, summed by tetrahedra, without the spins' canting", "program": "dft", "known_error": "On 20 ferromagnetic metals in our tests, given their measured structures and orders, it had the measured easy direction for 16 and the anisotropy constant within a factor of two for 10, but another order can reverse its sign. r²SCAN has no unique form for spins that can tilt. On 60 random magnets with small cells, in the DFT code but with smearing, older PAW data and coarser k-meshes, the spin–orbit part in its multicollinear form, which we trust less, differed from the projected form's by a median of 21%, and had the other sign for 6."}, "notes": ["The anisotropy is for 0 K, and includes the dipolar energy. We haven't tested the orbital moments against measurements.", "The remaining notes are on the crystal's structure and ground state.", "r²SCAN can give a metal moments that are too large, or that the real one lacks, and can choose the wrong order.", "r²SCAN's large moments on Mn made several metals' volumes over 5% too large in our tests."], "structure": {"cell": {"a": 5.005, "b": 5.245, "c": 7.39}, "sites": [["Sc", "4e", 0, 0.25, 0.6262], ["Mn", "4c", 0.25, 0.25, 0.25], ["Ru", "4a", 0, 0, 0]], "relaxed_in": "r²SCAN", "starting_structure": "a calculated one from the Alexandria database"}, "values": {"anisotropy_constant_MJ_per_m3": 1.99, "anisotropy_energy_meV_per_magnetic_atom": 0.6, "easy_axis": "b", "hard_axis": "a", "direction_is_clear_of_the_k_point_error": true, "orbital_moments_μB": {"spins along b": {"Mn": 0.011}, "spins along c": {"Mn": 0.007}}}, "ground_state": {"method": "r²SCAN", "program": "dft", "energy_above_hull_meV_per_atom": 6, "magnetic_order": "antiferromagnetic"}, "notes_on_the_results": {"notes": ["In the calculated order, spins are opposed in all of the Mn–Mn pairs at 2.50 Å. The real crystal's pattern can be another.", "Spin–orbit coupling is added to the collinear state by second variation. In r²SCAN the spin moments within atomic spheres are Mn ±3.35 μB.", "The easiest direction is b. Spins along c cost 0.60 meV per magnetic atom more, and along a, the hardest, 0.70. The barrier between the first two is K = 1.99 MJ/m³, to within about 0.10 from the k-points and how they are summed.", "In meV per magnetic atom, the energy along c less that along b is made of +0.56 from spin–orbit coupling in second variation with smearing, +0.04 from removing the smearing and +0.00 from the dipolar fields between the atoms (without a sample's shape). Half the change in each element's spin–orbit energy is Sc +0.00, Mn +0.01, Ru +0.53. That splits what two elements cause together equally between them, and would add up to the first part if second order were exact.", "Orbital moments are means over a site's atoms, projected on orthogonalised (Löwdin) atomic orbitals, in second variation, and positive where parallel to the atom's spin.", "The dipolar part is summed over the spin density of the run without spin–orbit coupling. It leaves out each atom's field on itself, taking an atom to be all the points that lie nearest to it.", "In its projected form, r²SCAN sees the spin density only along the direction that is being tested, so a tilt of the spins away from that direction has no exchange field. Symmetry lets the spins cant when they lie along some of these directions. The projected form leaves out the energy of that canting, which can exceed the whole anisotropy, and reverse its sign.", "The finest k-mesh has 3,456 points. The directions' energies are summed on it by tetrahedra, which have no smearing but converge more slowly with the k-mesh. The density, the spin and orbital moments and the elements' shares have a Gaussian smearing of 0.1 eV. The PAW data and the cutoff, of 528 eV, are the defaults of the DFT code."]}, "run_times": {"this_property": ["r²SCAN single point (6 atoms, 432 k-points, spin-polarised): 48 s on 4 vCPUs (Intel Xeon).", "NumPy and SciPy, dipolar sum over the spin density: 4 s on 4 vCPUs (Intel Xeon).", "r²SCAN single point with force-theorem magnetic anisotropy, continued from the converged state (6 atoms, 432 k-points, 3,456-point k-mesh for the non-self-consistent bands, spin-polarised): 9.1 min on 4 vCPUs (Intel Xeon).", "Together these used 40 vCPU-minutes."]}}